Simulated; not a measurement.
{"series": "A molecule breaks one of a surface atom's bonds (the etchant: HCl; the proton's relay: none; the surface: β-Si₃N₄(0001) with 6.0 F and 6.0 NH per nm²; the site: 1; the atom's end groups at first: F; the kind of bond: one to the solid; the earlier steps' gas: HF)", "what_changes": "the number of earlier steps on that atom, and where an atom has unlike bonds the one that breaks", "about": "These values are gathered from the members' own records, and the series may have further members that aren't given here. A pair of members is compared in the methods that have both. The methods disagree on it if two put it in opposite orders, each by more than any stated margin, and it's otherwise too close to tell if one is within that margin. Signs are counted likewise. A percentage is null where the mean size is within the margin. Agreement between methods doesn't show that they're right.", "quantities": [{"quantity": "the barrier from the lowest earlier minimum on the surface to the saddle, in eV", "methods_and_checks": ["Plane-wave PAW DFT on slabs in VASP 6.6.1, with no zero-point terms. A learned potential proposed the structures, r²SCAN+rVV10 converged them, and any other method is a single point on those. Where 17 saddles from the same search were set against experiments, mostly for small molecules on silicon and metals, r²SCAN+rVV10's energy from the gas was off by 0.38 eV on average (70% of their mean size), and too low in 16. Against seven measured activation energies of eliminations from silanes, halodisilanes and germanes in the gas, r²SCAN+rVV10 with zero-point terms was off by 0.18 eV on average (8%), and missed our mark on the changes between like reactions (0.28 eV off, or about 100% of their mean size). On those molecules ωB97M-V (7%) and CCSD(T) (5%) met our marks. The highest step of one atom's removal didn't predict the measured activation energies of eight whole etches of Si and SiO₂, and missed our mark. Three of those, all by halogens or their atoms, had a stage for which no path to a stable product was found, and the other five were off by 0.8 eV on average (about 80%). These checks, and any counts of repeated searches, are from calculations in our DFT code, another code. The quickest 26 of 28 steps that were searched afresh in both codes had the same sort of outcome, though in one a search found only a part of the path. Their r²SCAN+rVV10 barriers and other energies differed by a mean 0.018 eV (under 2%), and by at most 0.05 eV but for two reaction energies (0.13 and 0.28 eV), whose searches probably found different products. The other 2 weren't compared. RPBE has no dispersion term, so can put a state that dispersion binds, as it does a large adsorbed molecule, far too high. The methods' agreement is therefore also counted without it. A value “on a cluster” is a hybrid's on the slab, corrected to the named method on a cluster that is cut from it, and so isn't independent of that hybrid's."], "members": [{"member": "0, (*N)₂(*NH)SiF, bond to *N (a back bond)", "note": "Only a later part of the step has a saddle."}, {"member": "0, (*N)₂(*NH)SiF, bond to *NH (a back bond)", "note": "Its own record lists a doubt. The bond may stay as a dative one, so this is an addition across it.", "r²SCAN+rVV10": 1.27, "CCSD(T) on a cluster": 1.5, "HSE06-D3(BJ)": 1.33, "rev-vdW-DF2": 1.26, "RPBE": 1.51, "ωB97M-V on a cluster": 1.39}, {"member": "1, (*N)₂SiF₂, bond to *N (a back bond)", "note": "Its own record lists a doubt. In its product the site's dative bond has parted too.", "r²SCAN+rVV10": 2.28, "CCSD(T) on a cluster": 2.45, "HSE06-D3(BJ)": 2.31, "rev-vdW-DF2": 2.21, "RPBE": 2.9, "ωB97M-V on a cluster": 2.41}, {"member": "2, (*N)SiF₃, bond to *N (a back bond)", "note": "Its own record lists a doubt.", "r²SCAN+rVV10": 1.29, "CCSD(T) on a cluster": 1.59, "HSE06-D3(BJ)": 1.4, "rev-vdW-DF2": 1.25, "RPBE": 1.38, "ωB97M-V on a cluster": 1.51}], "agreement": {"margin": 0.03, "all methods but CCSD(T) on a cluster and RPBE and ωB97M-V on a cluster": {"on_each_member's_sign": {"agree": 3, "disagree": 0}, "on_each_pair's_order": {"agree": 2, "disagree": 0, "too_close_to_tell": 1}}, "all methods": {"on_each_member's_sign": {"agree": 3, "disagree": 0}, "on_each_pair's_order": {"agree": 2, "disagree": 1}}, "HSE06-D3(BJ) against r²SCAN+rVV10": {"on_each_member's_sign": {"agree": 3, "disagree": 0}, "on_each_pair's_order": {"agree": 2, "disagree": 0, "too_close_to_tell": 1}, "mean_difference": 0.0667, "mean_absolute_difference_as_percent_of_the_mean_size": 4.1, "mean_absolute_difference_in_changes_between_members_as_percent_of_their_mean_size": 7.9}, "rev-vdW-DF2 against r²SCAN+rVV10": {"on_each_member's_sign": {"agree": 3, "disagree": 0}, "on_each_pair's_order": {"agree": 2, "disagree": 0, "too_close_to_tell": 1}, "mean_difference": -0.04, "mean_absolute_difference_as_percent_of_the_mean_size": 2.5, "mean_absolute_difference_in_changes_between_members_as_percent_of_their_mean_size": 5.9}, "CCSD(T) on a cluster against r²SCAN+rVV10": {"on_each_member's_sign": {"agree": 3, "disagree": 0}, "on_each_pair's_order": {"agree": 2, "disagree": 0, "too_close_to_tell": 1}, "mean_difference": 0.233, "mean_absolute_difference_as_percent_of_the_mean_size": 14.5, "mean_absolute_difference_in_changes_between_members_as_percent_of_their_mean_size": 12.9}, "RPBE against r²SCAN+rVV10": {"on_each_member's_sign": {"agree": 3, "disagree": 0}, "on_each_pair's_order": {"agree": 2, "disagree": 0, "too_close_to_tell": 1}, "mean_difference": 0.317, "mean_absolute_difference_as_percent_of_the_mean_size": 19.6, "mean_absolute_difference_in_changes_between_members_as_percent_of_their_mean_size": 52.5}, "ωB97M-V on a cluster against r²SCAN+rVV10": {"on_each_member's_sign": {"agree": 3, "disagree": 0}, "on_each_pair's_order": {"agree": 2, "disagree": 0, "too_close_to_tell": 1}, "mean_difference": 0.157, "mean_absolute_difference_as_percent_of_the_mean_size": 9.7, "mean_absolute_difference_in_changes_between_members_as_percent_of_their_mean_size": 9.9}}}, {"quantity": "the largest rise on the whole way from the reactants to the products, any desorption included, in eV", "methods_and_checks": ["Plane-wave PAW DFT on slabs in VASP 6.6.1, with no zero-point terms. A learned potential proposed the structures, r²SCAN+rVV10 converged them, and any other method is a single point on those. Where 17 saddles from the same search were set against experiments, mostly for small molecules on silicon and metals, r²SCAN+rVV10's energy from the gas was off by 0.38 eV on average (70% of their mean size), and too low in 16. Against seven measured activation energies of eliminations from silanes, halodisilanes and germanes in the gas, r²SCAN+rVV10 with zero-point terms was off by 0.18 eV on average (8%), and missed our mark on the changes between like reactions (0.28 eV off, or about 100% of their mean size). On those molecules ωB97M-V (7%) and CCSD(T) (5%) met our marks. The highest step of one atom's removal didn't predict the measured activation energies of eight whole etches of Si and SiO₂, and missed our mark. Three of those, all by halogens or their atoms, had a stage for which no path to a stable product was found, and the other five were off by 0.8 eV on average (about 80%). These checks, and any counts of repeated searches, are from calculations in our DFT code, another code. The quickest 26 of 28 steps that were searched afresh in both codes had the same sort of outcome, though in one a search found only a part of the path. Their r²SCAN+rVV10 barriers and other energies differed by a mean 0.018 eV (under 2%), and by at most 0.05 eV but for two reaction energies (0.13 and 0.28 eV), whose searches probably found different products. The other 2 weren't compared. RPBE has no dispersion term, so can put a state that dispersion binds, as it does a large adsorbed molecule, far too high. The methods' agreement is therefore also counted without it. A value “on a cluster” is a hybrid's on the slab, corrected to the named method on a cluster that is cut from it, and so isn't independent of that hybrid's."], "members": [{"member": "0, (*N)₂(*NH)SiF, bond to *N (a back bond)", "note": "Only a later part of the step has a saddle."}, {"member": "0, (*N)₂(*NH)SiF, bond to *NH (a back bond)", "note": "Its own record lists a doubt. The bond may stay as a dative one, so this is an addition across it.", "r²SCAN+rVV10": 1.27, "CCSD(T) on a cluster": 1.5, "HSE06-D3(BJ)": 1.33, "rev-vdW-DF2": 1.26, "RPBE": 1.58, "ωB97M-V on a cluster": 1.39}, {"member": "1, (*N)₂SiF₂, bond to *N (a back bond)", "note": "Its own record lists a doubt. In its product the site's dative bond has parted too.", "r²SCAN+rVV10": 2.28, "CCSD(T) on a cluster": 2.45, "HSE06-D3(BJ)": 2.31, "rev-vdW-DF2": 2.21, "RPBE": 2.9, "ωB97M-V on a cluster": 2.41}, {"member": "2, (*N)SiF₃, bond to *N (a back bond)", "note": "Its own record lists a doubt.", "r²SCAN+rVV10": 1.29, "CCSD(T) on a cluster": 1.59, "HSE06-D3(BJ)": 1.4, "rev-vdW-DF2": 1.25, "RPBE": 1.38, "ωB97M-V on a cluster": 1.51}], "agreement": {"margin": 0.03, "all methods but CCSD(T) on a cluster and RPBE and ωB97M-V on a cluster": {"on_each_member's_sign": {"agree": 3, "disagree": 0}, "on_each_pair's_order": {"agree": 2, "disagree": 0, "too_close_to_tell": 1}}, "all methods": {"on_each_member's_sign": {"agree": 3, "disagree": 0}, "on_each_pair's_order": {"agree": 2, "disagree": 1}}, "HSE06-D3(BJ) against r²SCAN+rVV10": {"on_each_member's_sign": {"agree": 3, "disagree": 0}, "on_each_pair's_order": {"agree": 2, "disagree": 0, "too_close_to_tell": 1}, "mean_difference": 0.0667, "mean_absolute_difference_as_percent_of_the_mean_size": 4.1, "mean_absolute_difference_in_changes_between_members_as_percent_of_their_mean_size": 7.9}, "rev-vdW-DF2 against r²SCAN+rVV10": {"on_each_member's_sign": {"agree": 3, "disagree": 0}, "on_each_pair's_order": {"agree": 2, "disagree": 0, "too_close_to_tell": 1}, "mean_difference": -0.04, "mean_absolute_difference_as_percent_of_the_mean_size": 2.5, "mean_absolute_difference_in_changes_between_members_as_percent_of_their_mean_size": 5.9}, "CCSD(T) on a cluster against r²SCAN+rVV10": {"on_each_member's_sign": {"agree": 3, "disagree": 0}, "on_each_pair's_order": {"agree": 2, "disagree": 0, "too_close_to_tell": 1}, "mean_difference": 0.233, "mean_absolute_difference_as_percent_of_the_mean_size": 14.5, "mean_absolute_difference_in_changes_between_members_as_percent_of_their_mean_size": 12.9}, "RPBE against r²SCAN+rVV10": {"on_each_member's_sign": {"agree": 3, "disagree": 0}, "on_each_pair's_order": {"agree": 2, "disagree": 0, "too_close_to_tell": 1}, "mean_difference": 0.34, "mean_absolute_difference_as_percent_of_the_mean_size": 21.1, "mean_absolute_difference_in_changes_between_members_as_percent_of_their_mean_size": 52.5}, "ωB97M-V on a cluster against r²SCAN+rVV10": {"on_each_member's_sign": {"agree": 3, "disagree": 0}, "on_each_pair's_order": {"agree": 2, "disagree": 0, "too_close_to_tell": 1}, "mean_difference": 0.157, "mean_absolute_difference_as_percent_of_the_mean_size": 9.7, "mean_absolute_difference_in_changes_between_members_as_percent_of_their_mean_size": 9.9}}}, {"quantity": "the saddle's energy from the gas, in eV", "methods_and_checks": ["Plane-wave PAW DFT on slabs in VASP 6.6.1, with no zero-point terms. A learned potential proposed the structures, r²SCAN+rVV10 converged them, and any other method is a single point on those. Where 17 saddles from the same search were set against experiments, mostly for small molecules on silicon and metals, r²SCAN+rVV10's energy from the gas was off by 0.38 eV on average (70% of their mean size), and too low in 16. Against seven measured activation energies of eliminations from silanes, halodisilanes and germanes in the gas, r²SCAN+rVV10 with zero-point terms was off by 0.18 eV on average (8%), and missed our mark on the changes between like reactions (0.28 eV off, or about 100% of their mean size). On those molecules ωB97M-V (7%) and CCSD(T) (5%) met our marks. The highest step of one atom's removal didn't predict the measured activation energies of eight whole etches of Si and SiO₂, and missed our mark. Three of those, all by halogens or their atoms, had a stage for which no path to a stable product was found, and the other five were off by 0.8 eV on average (about 80%). These checks, and any counts of repeated searches, are from calculations in our DFT code, another code. The quickest 26 of 28 steps that were searched afresh in both codes had the same sort of outcome, though in one a search found only a part of the path. Their r²SCAN+rVV10 barriers and other energies differed by a mean 0.018 eV (under 2%), and by at most 0.05 eV but for two reaction energies (0.13 and 0.28 eV), whose searches probably found different products. The other 2 weren't compared. RPBE has no dispersion term, so can put a state that dispersion binds, as it does a large adsorbed molecule, far too high. The methods' agreement is therefore also counted without it. A value “on a cluster” is a hybrid's on the slab, corrected to the named method on a cluster that is cut from it, and so isn't independent of that hybrid's."], "members": [{"member": "0, (*N)₂(*NH)SiF, bond to *N (a back bond)", "note": "Only a later part of the step has a saddle."}, {"member": "0, (*N)₂(*NH)SiF, bond to *NH (a back bond)", "note": "Its own record lists a doubt. The bond may stay as a dative one, so this is an addition across it.", "r²SCAN+rVV10": 1.0, "CCSD(T) on a cluster": 1.24, "HSE06-D3(BJ)": 1.05, "rev-vdW-DF2": 1.03, "RPBE": 1.58, "ωB97M-V on a cluster": 1.13}, {"member": "1, (*N)₂SiF₂, bond to *N (a back bond)", "note": "Its own record lists a doubt. In its product the site's dative bond has parted too.", "r²SCAN+rVV10": 1.92, "CCSD(T) on a cluster": 2.14, "HSE06-D3(BJ)": 1.96, "rev-vdW-DF2": 1.9, "RPBE": 2.87, "ωB97M-V on a cluster": 2.08}, {"member": "2, (*N)SiF₃, bond to *N (a back bond)", "note": "Its own record lists a doubt.", "r²SCAN+rVV10": 1.0, "CCSD(T) on a cluster": 1.31, "HSE06-D3(BJ)": 1.11, "rev-vdW-DF2": 0.99, "RPBE": 1.41, "ωB97M-V on a cluster": 1.22}], "agreement": {"margin": 0.03, "all methods but CCSD(T) on a cluster and RPBE and ωB97M-V on a cluster": {"on_each_member's_sign": {"agree": 3, "disagree": 0}, "on_each_pair's_order": {"agree": 2, "disagree": 1}}, "all methods": {"on_each_member's_sign": {"agree": 3, "disagree": 0}, "on_each_pair's_order": {"agree": 2, "disagree": 1}}, "HSE06-D3(BJ) against r²SCAN+rVV10": {"on_each_member's_sign": {"agree": 3, "disagree": 0}, "on_each_pair's_order": {"agree": 2, "disagree": 0, "too_close_to_tell": 1}, "mean_difference": 0.0667, "mean_absolute_difference_as_percent_of_the_mean_size": 5.1, "mean_absolute_difference_in_changes_between_members_as_percent_of_their_mean_size": 7.6}, "rev-vdW-DF2 against r²SCAN+rVV10": {"on_each_member's_sign": {"agree": 3, "disagree": 0}, "on_each_pair's_order": {"agree": 2, "disagree": 0, "too_close_to_tell": 1}, "mean_difference": 0.0, "mean_absolute_difference_as_percent_of_the_mean_size": 1.5, "mean_absolute_difference_in_changes_between_members_as_percent_of_their_mean_size": 5.4}, "CCSD(T) on a cluster against r²SCAN+rVV10": {"on_each_member's_sign": {"agree": 3, "disagree": 0}, "on_each_pair's_order": {"agree": 2, "disagree": 0, "too_close_to_tell": 1}, "mean_difference": 0.257, "mean_absolute_difference_as_percent_of_the_mean_size": 19.6, "mean_absolute_difference_in_changes_between_members_as_percent_of_their_mean_size": 9.8}, "RPBE against r²SCAN+rVV10": {"on_each_member's_sign": {"agree": 3, "disagree": 0}, "on_each_pair's_order": {"agree": 2, "disagree": 0, "too_close_to_tell": 1}, "mean_difference": 0.647, "mean_absolute_difference_as_percent_of_the_mean_size": 49.5, "mean_absolute_difference_in_changes_between_members_as_percent_of_their_mean_size": 58.7}, "ωB97M-V on a cluster against r²SCAN+rVV10": {"on_each_member's_sign": {"agree": 3, "disagree": 0}, "on_each_pair's_order": {"agree": 2, "disagree": 0, "too_close_to_tell": 1}, "mean_difference": 0.17, "mean_absolute_difference_as_percent_of_the_mean_size": 13.0, "mean_absolute_difference_in_changes_between_members_as_percent_of_their_mean_size": 9.8}}}, {"quantity": "the adsorption energy, in eV", "methods_and_checks": ["Plane-wave PAW DFT on slabs in VASP 6.6.1, with no zero-point terms. A learned potential proposed the structures, r²SCAN+rVV10 converged them, and any other method is a single point on those. Where 17 saddles from the same search were set against experiments, mostly for small molecules on silicon and metals, r²SCAN+rVV10's energy from the gas was off by 0.38 eV on average (70% of their mean size), and too low in 16. Against seven measured activation energies of eliminations from silanes, halodisilanes and germanes in the gas, r²SCAN+rVV10 with zero-point terms was off by 0.18 eV on average (8%), and missed our mark on the changes between like reactions (0.28 eV off, or about 100% of their mean size). On those molecules ωB97M-V (7%) and CCSD(T) (5%) met our marks. The highest step of one atom's removal didn't predict the measured activation energies of eight whole etches of Si and SiO₂, and missed our mark. Three of those, all by halogens or their atoms, had a stage for which no path to a stable product was found, and the other five were off by 0.8 eV on average (about 80%). These checks, and any counts of repeated searches, are from calculations in our DFT code, another code. The quickest 26 of 28 steps that were searched afresh in both codes had the same sort of outcome, though in one a search found only a part of the path. Their r²SCAN+rVV10 barriers and other energies differed by a mean 0.018 eV (under 2%), and by at most 0.05 eV but for two reaction energies (0.13 and 0.28 eV), whose searches probably found different products. The other 2 weren't compared. RPBE has no dispersion term, so can put a state that dispersion binds, as it does a large adsorbed molecule, far too high. The methods' agreement is therefore also counted without it. A value “on a cluster” is a hybrid's on the slab, corrected to the named method on a cluster that is cut from it, and so isn't independent of that hybrid's."], "members": [{"member": "0, (*N)₂(*NH)SiF, bond to *N (a back bond)", "note": "Its own record lists a doubt. Its path starts with one bond already parted, for which no saddle was located.", "r²SCAN+rVV10": -0.27, "CCSD(T) on a cluster": -0.25, "HSE06-D3(BJ)": -0.28, "rev-vdW-DF2": -0.23, "RPBE": 0.09, "ωB97M-V on a cluster": -0.25}, {"member": "0, (*N)₂(*NH)SiF, bond to *NH (a back bond)", "note": "Its own record lists a doubt. The bond may stay as a dative one, so this is an addition across it.", "r²SCAN+rVV10": -0.27, "CCSD(T) on a cluster": -0.26, "HSE06-D3(BJ)": -0.28, "rev-vdW-DF2": -0.23, "RPBE": 0.07, "ωB97M-V on a cluster": -0.26}, {"member": "1, (*N)₂SiF₂, bond to *N (a back bond)", "note": "Its own record lists a doubt. In its product the site's dative bond has parted too.", "r²SCAN+rVV10": -0.36, "CCSD(T) on a cluster": -0.31, "HSE06-D3(BJ)": -0.35, "rev-vdW-DF2": -0.32, "RPBE": -0.03, "ωB97M-V on a cluster": -0.33}, {"member": "2, (*N)SiF₃, bond to *N (a back bond)", "note": "Its own record lists a doubt.", "r²SCAN+rVV10": -0.3, "CCSD(T) on a cluster": -0.27, "HSE06-D3(BJ)": -0.3, "rev-vdW-DF2": -0.26, "RPBE": 0.02, "ωB97M-V on a cluster": -0.29}], "agreement": {"margin": 0.03, "all methods but CCSD(T) on a cluster and RPBE and ωB97M-V on a cluster": {"on_each_member's_sign": {"agree": 4, "disagree": 0}, "on_each_pair's_order": {"agree": 3, "disagree": 0, "too_close_to_tell": 3}}, "all methods": {"on_each_member's_sign": {"agree": 0, "disagree": 2, "too_close_to_tell": 2}, "on_each_pair's_order": {"agree": 3, "disagree": 0, "too_close_to_tell": 3}}, "HSE06-D3(BJ) against r²SCAN+rVV10": {"on_each_member's_sign": {"agree": 4, "disagree": 0}, "on_each_pair's_order": {"agree": 3, "disagree": 0, "too_close_to_tell": 3}, "mean_difference": -0.0025, "mean_absolute_difference_as_percent_of_the_mean_size": 2.5, "mean_absolute_difference_in_changes_between_members_as_percent_of_their_mean_size": 23.3}, "rev-vdW-DF2 against r²SCAN+rVV10": {"on_each_member's_sign": {"agree": 4, "disagree": 0}, "on_each_pair's_order": {"agree": 3, "disagree": 0, "too_close_to_tell": 3}, "mean_difference": 0.04, "mean_absolute_difference_as_percent_of_the_mean_size": 13.3, "mean_absolute_difference_in_changes_between_members_as_percent_of_their_mean_size": 0.0}, "CCSD(T) on a cluster against r²SCAN+rVV10": {"on_each_member's_sign": {"agree": 4, "disagree": 0}, "on_each_pair's_order": {"agree": 3, "disagree": 0, "too_close_to_tell": 3}, "mean_difference": 0.0275, "mean_absolute_difference_as_percent_of_the_mean_size": 9.2, "mean_absolute_difference_in_changes_between_members_as_percent_of_their_mean_size": 43.3}, "RPBE against r²SCAN+rVV10": {"on_each_member's_sign": {"agree": 0, "disagree": 2, "too_close_to_tell": 2}, "on_each_pair's_order": {"agree": 3, "disagree": 0, "too_close_to_tell": 3}, "mean_difference": 0.338, "mean_absolute_difference_as_percent_of_the_mean_size": 112.5, "mean_absolute_difference_in_changes_between_members_as_percent_of_their_mean_size": 43.3}, "ωB97M-V on a cluster against r²SCAN+rVV10": {"on_each_member's_sign": {"agree": 4, "disagree": 0}, "on_each_pair's_order": {"agree": 3, "disagree": 0, "too_close_to_tell": 3}, "mean_difference": 0.0175, "mean_absolute_difference_as_percent_of_the_mean_size": 5.8, "mean_absolute_difference_in_changes_between_members_as_percent_of_their_mean_size": 23.3}}}, {"quantity": "the reaction energy, in eV", "methods_and_checks": ["Plane-wave PAW DFT on slabs in VASP 6.6.1, with no zero-point terms. A learned potential proposed the structures, r²SCAN+rVV10 converged them, and any other method is a single point on those. Where 17 saddles from the same search were set against experiments, mostly for small molecules on silicon and metals, r²SCAN+rVV10's energy from the gas was off by 0.38 eV on average (70% of their mean size), and too low in 16. Against seven measured activation energies of eliminations from silanes, halodisilanes and germanes in the gas, r²SCAN+rVV10 with zero-point terms was off by 0.18 eV on average (8%), and missed our mark on the changes between like reactions (0.28 eV off, or about 100% of their mean size). On those molecules ωB97M-V (7%) and CCSD(T) (5%) met our marks. The highest step of one atom's removal didn't predict the measured activation energies of eight whole etches of Si and SiO₂, and missed our mark. Three of those, all by halogens or their atoms, had a stage for which no path to a stable product was found, and the other five were off by 0.8 eV on average (about 80%). These checks, and any counts of repeated searches, are from calculations in our DFT code, another code. The quickest 26 of 28 steps that were searched afresh in both codes had the same sort of outcome, though in one a search found only a part of the path. Their r²SCAN+rVV10 barriers and other energies differed by a mean 0.018 eV (under 2%), and by at most 0.05 eV but for two reaction energies (0.13 and 0.28 eV), whose searches probably found different products. The other 2 weren't compared. RPBE has no dispersion term, so can put a state that dispersion binds, as it does a large adsorbed molecule, far too high. The methods' agreement is therefore also counted without it. A value “on a cluster” is a hybrid's on the slab, corrected to the named method on a cluster that is cut from it, and so isn't independent of that hybrid's."], "members": [{"member": "0, (*N)₂(*NH)SiF, bond to *N (a back bond)", "note": "Its own record lists a doubt. It's to the lowest product found, which is at another bond or site than the path. The path's own is +1.35 eV in r²SCAN+rVV10. ", "r²SCAN+rVV10": 0.26, "HSE06-D3(BJ)": 0.34, "rev-vdW-DF2": 0.33, "RPBE": 0.68}, {"member": "0, (*N)₂(*NH)SiF, bond to *NH (a back bond)", "note": "Its own record lists a doubt. The bond may stay as a dative one, so this is an addition across it.", "r²SCAN+rVV10": 0.75, "CCSD(T) on a cluster": 0.95, "HSE06-D3(BJ)": 0.8, "rev-vdW-DF2": 0.76, "RPBE": 1.4, "ωB97M-V on a cluster": 0.86}, {"member": "1, (*N)₂SiF₂, bond to *N (a back bond)", "note": "Its own record lists a doubt. It's to the lowest product found. The path's own is -1.03 eV in r²SCAN+rVV10. The lowest product also has Si85–N99 parted, which its energy includes. r²SCAN+rVV10 chose that product, and in RPBE the record's other one is lower.", "r²SCAN+rVV10": -1.12, "HSE06-D3(BJ)": -1.0, "rev-vdW-DF2": -0.97, "RPBE": -0.98}, {"member": "2, (*N)SiF₃, bond to *N (a back bond)", "note": "Its own record lists a doubt.", "r²SCAN+rVV10": -0.22, "CCSD(T) on a cluster": -0.2, "HSE06-D3(BJ)": -0.24, "rev-vdW-DF2": -0.3, "RPBE": -0.87, "ωB97M-V on a cluster": -0.22}], "agreement": {"margin": 0.03, "all methods but RPBE and CCSD(T) on a cluster and ωB97M-V on a cluster": {"on_each_member's_sign": {"agree": 4, "disagree": 0}, "on_each_pair's_order": {"agree": 6, "disagree": 0}}, "all methods": {"on_each_member's_sign": {"agree": 4, "disagree": 0}, "on_each_pair's_order": {"agree": 6, "disagree": 0}}, "HSE06-D3(BJ) against r²SCAN+rVV10": {"on_each_member's_sign": {"agree": 4, "disagree": 0}, "on_each_pair's_order": {"agree": 6, "disagree": 0}, "mean_difference": 0.0575, "mean_absolute_difference_as_percent_of_the_mean_size": 11.5, "mean_absolute_difference_in_changes_between_members_as_percent_of_their_mean_size": 7.4}, "rev-vdW-DF2 against r²SCAN+rVV10": {"on_each_member's_sign": {"agree": 4, "disagree": 0}, "on_each_pair's_order": {"agree": 6, "disagree": 0}, "mean_difference": 0.0375, "mean_absolute_difference_as_percent_of_the_mean_size": 13.2, "mean_absolute_difference_in_changes_between_members_as_percent_of_their_mean_size": 12.3}, "RPBE against r²SCAN+rVV10": {"on_each_member's_sign": {"agree": 4, "disagree": 0}, "on_each_pair's_order": {"agree": 6, "disagree": 0}, "mean_difference": 0.14, "mean_absolute_difference_as_percent_of_the_mean_size": 79.1, "mean_absolute_difference_in_changes_between_members_as_percent_of_their_mean_size": 68.6}, "CCSD(T) on a cluster against r²SCAN+rVV10": {"on_each_member's_sign": {"agree": 2, "disagree": 0}, "on_each_pair's_order": {"agree": 1, "disagree": 0}, "mean_difference": 0.11, "mean_absolute_difference_as_percent_of_the_mean_size": 22.7, "mean_absolute_difference_in_changes_between_members_as_percent_of_their_mean_size": 18.6}, "ωB97M-V on a cluster against r²SCAN+rVV10": {"on_each_member's_sign": {"agree": 2, "disagree": 0}, "on_each_pair's_order": {"agree": 1, "disagree": 0}, "mean_difference": 0.055, "mean_absolute_difference_as_percent_of_the_mean_size": 11.3, "mean_absolute_difference_in_changes_between_members_as_percent_of_their_mean_size": 11.3}}}]}